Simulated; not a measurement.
{"formula": "FePtCu", "space_group": "P2_1/m", "property": "plasma frequency and Fermi velocity", "method": {"name": "r²SCAN", "program": "The DFT code and BoltzTraP2 26.3.1", "known_error": "In our tests on 28 metals, its plasma frequencies missed the measured ones by 13% in the median and were mostly too high, most of all in the magnets Fe and FeSn, at 1.7 and 2.6 times the measured."}, "notes": ["BoltzTraP2 interpolated the bands from 5302 irreducible k-points. The sums over the Fermi surface are at 300 K, without spin–orbit coupling. The plasma frequency is Drude's, unscreened. All electrons are taken to have one mean free path λ, which isn't calculated. Correlations that make electrons heavier are left out.", "These are the figures of the magnetic order that is given, and can change much with that order.", "The remaining notes are on the crystal's structure and ground state.", "r²SCAN puts the magnetic metals Cr, Fe and Co too low in energy beside many of their compounds, so one that has been made can seem unstable, most of all where that element is among its competing phases.", "r²SCAN can give a metal moments that are too large, or that the real one lacks, and can choose the wrong order."], "values": {"plasma_frequency_eV": 5.48, "rms_fermi_velocity_1e5_m_per_s": 5.61, "resistivity_times_mean_free_path_1e-16_ohm_m2": 11.6, "lowest_plasma_frequency_eV": 5.37, "highest_plasma_frequency_eV": 5.69, "resistivity_times_mean_free_path_along_best_axis_1e-16_ohm_m2": 10.9, "resistivity_times_mean_free_path_along_worst_axis_1e-16_ohm_m2": 12.7, "spin_polarisation_of_current_percent": 68}, "structure": {"cell": {"a": 4.546, "b": 4.373, "c": 4.56, "beta": 119.23}, "sites": [["Fe", "2e", 0.1897, 0.25, 0.0218], ["Pt", "2e", 0.5135, 0.25, 0.6889], ["Cu", "2e", 0.8527, 0.25, 0.3514]], "relaxed_in": "r²SCAN", "starting_structure": "a calculated one from the Alexandria database"}, "ground_state": {"method": "r²SCAN", "program": "dft", "energy_above_hull_meV_per_atom": 57, "magnetic_order": "ferromagnetic"}, "notes_on_the_results": {"notes": ["The plasma frequency is 5.69 eV at 17° from a, 5.38 at 17° from the normal to the ab plane and 5.37 along b, with a root mean square of 5.48.", "The resistivity times λ is 10.9 × 10⁻¹⁶ Ω m² at 14° from a, 11.2 along b and 12.7 at 14° from the normal to the ab plane, with a harmonic mean of 11.6.", "The mean plasma frequency is 5.02 eV for the majority spin and 2.20 eV for the minority spin, which add in squares. In these sums the two spins have 0.15 and 0.33 states per eV and atom, with root-mean-square velocities of 9.17 and 2.72 × 10⁵ m/s. With one relaxation time, the current's spin polarisation is 68%, in favour of the majority spin."]}, "run_times": {"this_property": ["r²SCAN single point with band energies, 20 runs (6 atoms, 1,152 k-points, spin-polarised): from 13 s (bands at 484 k-points) to 56 s (bands at 530 k-points) on 16 vCPUs, summing to 8.4 min.", "BoltzTraP2, band interpolation and Boltzmann transport, 3 runs (6 atoms, 10 bands): from 25 s (260 irreducible k-points) to 47 s (1,936 irreducible k-points) on 4 vCPUs (AMD EPYC), summing to 97 s.", "BoltzTraP2, band interpolation and Boltzmann transport (6 atoms, 10 bands, 5,302 irreducible k-points): 89 s on 32 vCPUs (AMD EPYC).", "Together these used 3.1 vCPU-hours."]}}